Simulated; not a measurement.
{"formula": "C16H34N6O4S2", "space_group": "P-1", "property": "orbital make-up of the electronic states", "method": {"name": "r²SCAN+rVV10, with Löwdin's projections of the states", "program": "our DFT code", "known_error": "In our tests on 61 crystals, our DFT code and VASP agreed within 0.05 eV on a centre and 1 point on a share nine times in ten, but another choice of orbitals often changes a share by 10 to 60% of itself, and typically moves a centre by 0.1 eV, or by 0.3 for an early metal's d and 0.7 for a metal's p."}, "notes": ["Our DFT code projects the states on free atoms' orbitals, made orthogonal by Löwdin's method, and our own script averages over energy, so counts and shares are approximate.", "A shell's centre is the mean energy of the middle 80% of its filled states, over all its element's atoms, and its marks are the means around their 10% and 90% points. Its count includes its share of the bonds, so a formally empty shell has one too.", "Energies are from the valence-band top, and states are counted down to −12 eV. A shell may have gaps between its marks, so its centre is a mean and needn't be a level. Weight in a distant band can pull a mark far out, and the centre too.", "The shares of the highest filled and the lowest empty state are means over any states that are degenerate with them. Those within 0.3 eV can differ, since a flatter band nearby can outweigh that state.", "The rest of the states lies in shells that aren't named, such as most elements' outer s, or in no orbital, as between the atoms.", "The remaining notes are on the crystal's structure and ground state.", "In a crystal of molecules, the gap in r²SCAN+rVV10 was typically 35 to 45% narrower than by G₀W₀ in our tests."], "caution": "Some of these results are doubtful; see the notes after them.", "values": {"filled_shells": {"C 2p": {"electrons_per_atom": 2.7, "centre_eV": -5.63, "lower_mark_eV": -8.6, "upper_mark_eV": -2.9}, "H 1s": {"electrons_per_atom": 0.6, "centre_eV": -5.83, "lower_mark_eV": -10.1, "upper_mark_eV": -2.6}, "O 2p": {"electrons_per_atom": 4.5, "centre_eV": -4.22, "lower_mark_eV": -9.0, "upper_mark_eV": -1.0}, "N 2p": {"electrons_per_atom": 3.6, "centre_eV": -5.56, "lower_mark_eV": -10.3, "upper_mark_eV": -0.9}, "S 3p": {"electrons_per_atom": 4.5, "centre_eV": -1.15, "lower_mark_eV": -4.6, "upper_mark_eV": -0.2}}, "shares_within_0.3_eV_of_the_valence_band_top_percent": {"S 3p": 71, "N 2p": 16, "C 2p": 8, "H 1s": 2, "the rest": 2}, "shares_within_0.3_eV_of_the_conduction_band_bottom_percent": {"C 2p": 50, "N 2p": 22, "H 1s": 12, "S 3p": 8, "the rest": 8}, "shares_of_the_highest_filled_state_percent": {"S 3p": 56, "N 2p": 25, "C 2p": 14, "H 1s": 4, "the rest": 1}, "shares_of_the_lowest_empty_state_percent": {"C 2p": 48, "N 2p": 22, "H 1s": 13, "S 3p": 8, "the rest": 9}}, "structure": {"cell": {"a": 7.476, "b": 8.329, "c": 9.864, "alpha": 117.21, "beta": 97.56, "gamma": 99.93}, "sites": [["C", "2i", 0.0599, 0.1992, 0.4642], ["C", "2i", 0.0784, 0.6993, 0.9153], ["C", "2i", 0.2159, 0.8497, 0.0624], ["C", "2i", 0.2524, 0.7795, 0.5813], ["C", "2i", 0.2525, 0.2963, 0.4698], ["C", "2i", 0.255, 0.5827, 0.4693], ["C", "2i", 0.262, 0.8093, 0.1932], ["C", "2i", 0.3322, 0.2151, 0.9782], ["H", "2i", 0.03, 0.2468, 0.1224], ["H", "2i", 0.0409, 0.2586, 0.5843], ["H", "2i", 0.0474, 0.0493, 0.4181], ["H", "2i", 0.0113, 0.5858, 0.9328], ["H", "2i", 0.1189, 0.5078, 0.3852], ["H", "2i", 0.148, 0.642, 0.8191], ["H", "2i", 0.1336, 0.7788, 0.2293], ["H", "2i", 0.1665, 0.9484, 0.8544], ["H", "2i", 0.2695, 0.8689, 0.5274], ["H", "2i", 0.2739, 0.2534, 0.3515], ["H", "2i", 0.3143, 0.6841, 0.1521], ["H", "2i", 0.3523, 0.2527, 0.5289], ["H", "2i", 0.363, 0.5816, 0.4037], ["H", "2i", 0.3677, 0.8414, 0.6858], ["H", "2i", 0.3674, 0.9256, 0.2926], ["H", "2i", 0.4737, 0.5371, 0.8772], ["H", "2i", 0.494, 0.307, 0.1962], ["O", "2i", 0.0823, 0.7788, 0.6325], ["O", "2i", 0.2921, 0.4945, 0.5603], ["N", "2i", 0.2523, 0.0468, 0.9618], ["N", "2i", 0.2976, 0.0114, 0.0832], ["N", "2i", 0.4542, 0.3406, 0.1127], ["S", "2i", 0.2691, 0.2602, 0.8302]], "relaxed_in": "r²SCAN+rVV10", "starting_structure": "a measured one from the Crystallography Open Database"}, "ground_state": {"method": "r²SCAN+rVV10", "program": "our DFT code", "energy_above_hull_meV_per_atom": 197, "magnetic_order": "none"}, "notes_on_the_results": {"notes": ["What a shell has below the lowest energy that is counted, as in the 2s bands of N, O and F, is left out, so its count can be short. That limit may run through a band here, so the marks and centres of H 1s and N 2p may depend on it.", "The remaining notes are on the crystal's structure and ground state.", "Its volume ends 7% smaller than in the measured structure from which it began. The calculation leaves out thermal and zero-point expansion."]}, "run_times": {"this_property": ["Our DFT code, r²SCAN+rVV10 single point with density of states (62 atoms, 48 k-points, 448-point k-mesh for the density of states): 2.2 min on 16 vCPUs (AMD EPYC)."]}}